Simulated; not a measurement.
{"formula": "KNpO2(CO3)", "space_group": "P6_3/mmc", "property": "altermagnetism and spin splitting", "method": {"name": "r²SCAN+U (U = 1 eV on Np)", "program": "dft", "known_error": "Its classing of a given order agreed with a second analysis for all 137 antiferromagnets in our tests, so it is as sure as the calculated order and structure."}, "notes": ["These values belong to the calculated collinear order, which may well not be the real one, and another order would have others.", "The values leave out spin–orbit coupling.", "The remaining notes are on the crystal's structure and ground state.", "The moments on neptunium are the spins alone, without the orbital moment, which opposes the spin and is usually as large or larger. The real moments on neptunium, and their order, may be quite different, or they may vanish.", "r²SCAN+U can choose the wrong magnetic order, or give one to a crystal that really has none."], "caution": "The crystal's structure or ground state is in some doubt; see the notes after the results.", "structure": {"cell": {"a": 5.117, "c": 10.021}, "sites": [["K", "2a", 0, 0, 0], ["Np", "2c", "1/3", "2/3", 0.25], ["C", "2d", "1/3", "2/3", 0.75], ["O", "4f", "1/3", "2/3", 0.0689], ["O", "6h", 0.8115, 0.623, 0.25]], "relaxed_in": "r²SCAN+U (U = 1 eV on Np)", "starting_structure": "a calculated one, made by putting other elements into a structure from the Materials Project or the Crystallography Open Database and relaxing it with the learned potential PET-OMat"}, "values": {"is_altermagnet": false, "largest_spin_moment_within_a_sphere_μB": 1.55}, "ground_state": {"method": "r²SCAN+U", "program": "dft", "energy_above_hull_meV_per_atom": 0, "magnetic_order": "antiferromagnetic", "kind_of_order_is_decided_in_this_method": false}, "notes_on_the_results": {"notes": ["In the calculated order, spins are parallel out to 5.12 Å, and opposed in all of the Np–Np pairs at 5.82 Å and in all at 7.75 Å. The real crystal's pattern can be another.", "It isn't an altermagnet, since an inversion takes one spin's atoms to the other's, which makes the two spins' bands the same at every k-point. None of the orders that were searched is one.", "The remaining notes are on the crystal's structure and ground state.", "The magnetic order is undecided, since the lowest states are too close to rank with confidence.", "An order of the f orbitals strains the crystal by up to 0.3% and shifts atoms by up to 0.02 Å, which is averaged out in the structure that is given."]}}